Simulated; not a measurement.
{"formula": "MgCd2O3", "space_group": "Cc", "property": "effective masses", "method": {"name": "r²SCAN without spin–orbit coupling or phonons, as the bare bands' conductivity masses, averaged over each edge's carriers at 300 K", "program": "The DFT code and BoltzTraP2 26.3.1"}, "notes": ["A carrier's mass is the harmonic mean over directions.", "The distance to the next band is the least at one k-point, among the states within 0.1 eV of the edge.", "The remaining notes are on the crystal's structure and ground state.", "The gap of an oxide of Zn, Cd, In or tetravalent Sn in r²SCAN is often half the real one."], "caution": "Some of these results are doubtful; see the notes after them.", "values": {"electron_mass_mₑ": 0.23, "electron_masses_by_direction_mₑ": {"at 15° from a": 0.22, "along b": 0.23, "at 15° from the normal to the ab plane": 0.23}, "electron_density_of_states_mass_mₑ": 0.22, "effective_density_of_conduction_states_at_300_K_per_cm3": 2.5e+18, "conduction_bottom_at": "Γ", "distance_to_the_next_conduction_band_eV": 4.32, "hole_mass_mₑ": 2.5, "hole_masses_by_direction_mₑ": {"at 32° from c": 1.9, "at 32° from the normal to the bc plane": 2.9, "along b": 3.3}, "hole_density_of_states_mass_mₑ": 3.1, "effective_density_of_valence_states_at_300_K_per_cm3": 1.3e+20, "valence_top_at": "Γ", "distance_to_the_next_valence_band_eV": 0.02}, "structure": {"cell": {"a": 5.968, "b": 10.457, "c": 5.924, "beta": 108.53}, "sites": [["Mg", "4a", 0, 0.0795, 0], ["Cd", "4a", 0.0026, 0.2433, 0.4986], ["Cd", "4a", 0.4964, 0.0841, 0.4985], ["O", "4a", 0.1088, 0.0676, 0.3522], ["O", "4a", 0.1174, 0.2349, 0.8893], ["O", "4a", 0.1526, 0.4147, 0.3887]], "relaxed_in": "r²SCAN", "starting_structure": "a calculated one from the Alexandria database"}, "ground_state": {"method": "r²SCAN", "program": "dft", "energy_above_hull_meV_per_atom": 108, "magnetic_order": "none"}, "notes_on_the_results": {"notes": ["The gap of these bands, 1.05 eV, is well under HSE06's with spin–orbit coupling, 2.00, so a light band's mass is probably too light.", "The remaining notes are on the crystal's structure and ground state.", "Another structure of this formula, one from Alexandria in space group Cmc2_1, lies 23 meV per atom below the crystal."], "on_the_method": {"known_error": "These bands' gap is far from HSE06's, which our tests don't cover, and a light band's mass can then be off by a factor of two or more."}}, "run_times": {"this_property": ["r²SCAN single point with band energies, 5 runs (12 atoms, 60 k-points): from 7 s (bands at 94 k-points) to 19 s (bands at 320 k-points) on 16 vCPUs (AMD EPYC), summing to 56 s.", "BoltzTraP2, band interpolation and Boltzmann transport (12 atoms, 5 bands, 622 irreducible k-points): 8 s on 4 vCPUs (AMD EPYC).", "Together these used 15 vCPU-minutes."]}}